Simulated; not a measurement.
{"formula": "Au3SnP7", "space_group": "P2_1/m", "property": "Mössbauer parameters", "of": {"nucleus": "119Sn"}, "method": {"name": "r²SCAN", "program": "dft", "known_error": "In our tests its isomer shifts missed 27 measured ones by 0.12 mm/s on average, and its splittings were typically a quarter off, and too large for tin(II)."}, "notes": ["The parameters are for atoms at rest. Velocities are for the γ ray of 23.87 keV. The splitting has the sign of eQVzz, for the excited level's tabulated quadrupole moment Q of −132 mb (Stone, IAEA, INDC(NDS)-0833, 2021).", "The isomer shift is against CaSnO₃ or SnO₂, from the density at the nucleus by a straight line that is fitted to the measured shifts of 27 sites. How well it ranks similar crystals hasn't been tested.", "Spin–orbit coupling is left out, which can move the gradients at and beside Au and Sn. In our tests it moved some heavy elements' by next to nothing, and Bi's in Bi₂Se₃ by over half.", "The remaining notes are on the crystal's structure and ground state.", "The ground state's two gaps alone don't show whether spin–orbit coupling has inverted the bands."], "caution": "The crystal's structure or ground state is in some doubt; see the notes after the results.", "structure": {"cell": {"a": 6.331, "b": 11.06, "c": 6.449, "beta": 108.72}, "sites": [["Au", "2e", 0.0715, 0.25, 0.3157], ["Au", "4f", 0.3146, 0.6, 0.6881], ["Sn", "2e", 0.69, 0.25, 0.9585], ["P", "2e", 0.2635, 0.25, 0.7146], ["P", "4f", 0.1653, 0.0788, 0.8337], ["P", "4f", 0.2004, 0.5882, 0.2908], ["P", "4f", 0.2812, 0.0917, 0.195]], "relaxed_in": "r²SCAN", "starting_structure": "a calculated one from the Materials Project"}, "values": {"sites": {"Sn": {"isomer_shift_mm_per_s": 1.81, "quadrupole_splitting_mm_per_s": 0.73, "Vzz_1e21_V_per_m2": -8.71, "asymmetry": 0.33, "Vzz_axis": "at 55° to its shortest bond (to P)"}}}, "ground_state": {"method": "r²SCAN", "program": "dft", "energy_above_hull_meV_per_atom": 0, "magnetic_order": "none"}, "notes_on_the_results": {"notes": ["By Löwdin's projections, Sn's valence shell holds 1.47 s and 2.52 p electrons, of which the p orbital along the axis of Vzz holds 0.95 electrons, and the two across it 0.79 each on average. These counts move charge from anions to cations, so they compare only between sites with like neighbours, and to about 0.03 electron. In our tests an imbalance of under 0.2 electron followed the gradient poorly. In a few test crystals an s electron was worth about +3.6 mm/s of shift, and a p electron −0.4.", "The remaining notes are on the crystal's structure and ground state.", "In r²SCAN, a gap as narrow as this crystal's is often half the real one, or less."]}, "run_times": {"this_property": ["r²SCAN single point with electric field gradients (22 atoms, 108 k-points): 11 s on 16 vCPUs (AMD EPYC).", "r²SCAN single point (22 atoms, 108 k-points): 15 s on 16 vCPUs (AMD EPYC).", "Together these used 6.9 vCPU-minutes."]}}